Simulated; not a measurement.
{"step": "Ti(CH3NCH2)(N(CH3)2)Cl2* → Ti(N(CH3)2)Cl2* + CH3NCH2*", "face": "C49-TiSi₂(021)", "about": "Part of a network of reactions for the thermal atomic layer deposition of TiSi2 on itself. The slab was cut from the crystal at rev-vdW-DF2's lattice (a = 3.537, b = 13.585, c = 3.572 Å), and is 8.6 Å thick, with its lowest 56% of atoms held and Si outermost. In rev-vdW-DF2 it had the lowest surface energy, by only 0.1%, of 34 endings of 9 low-index faces that aren't polar, each in its smallest cell, at chemical potentials midway between those of the film's equilibria with its two neighbouring solids. In rev-vdW-DF2's tests of this slab with Cl, CO and an adatom, a finer k-mesh than the energies' moved an energy of adsorption by up to 0.010 eV (0.7%), a wider cell (where the site was the same) by 0.01 eV (0.8%), and more held layers by 0.04 eV (3.3%), where the percentages are of those energies' mean size. By rev-vdW-DF2's static energies this ending would take up more Si even at the film's Si-poor limit, so a lone fragment here binds to a face that would probably be partly covered. The solid TiSi2 of a cycle's reactions is the usual form, against which this one's static energy is -0.015 eV an atom in rev-vdW-DF2. The film is taken to be this form of the crystal, though it may grow in another, or be amorphous.", "method": "Plane-wave PAW DFT in our DFT code. rev-vdW-DF2 made the structures and vibrations, from starts that learned potentials proposed, and r²SCAN+rVV10, optB88-vdW and RPBE are single points on those structures. optB88-vdW is close kin to rev-vdW-DF2, so their agreement shows little, and RPBE has no dispersion, so it binds large fragments too weakly. A star marks what is adsorbed. Each fragment is alone in its cell on a clean face, where a film that grows is crowded and rough. Energies are electronic, with no zero-point energy unless they say so. The slab is Ti30Si60, with its lowest 50 atoms held, in a cell of 1.36 nm² by 25 Å, with a dipole correction. Its k-mesh is 2×2 shifted for structures and 3×3 for energies, which are extrapolated from a Gaussian smearing of 0.2 eV. Each energy had a search for lower electronic states. rev-vdW-DF2's also tested for a magnet, and the other methods have spin only where it found one. Wavenumbers are with the slab held still, so by the reduced mass the stretch of a bond to one of its atoms is too low, by up to about half where that atom is much the lighter. Reactants and products are each at their lowest found, and apart, from runs that aren't among those timed here. Atoms count as bonded within 1.22 times the sum of their covalent radii plus 0.1 Å, and hollows of different stacking aren't told apart.", "search": "The learned potential PET-MAD began 18 scans and 40 guesses with the bonds half made, and refined the lowest, which it also tried at 24 other places. Another learned potential climbed from 32 copies of the lowest tops. DFT tried 2 of the lowest paths, and a lower one may exist. Moves between sites and conformers are taken to be faster than the step. One calculator jumped between all these structures, which is the likely cause of any warning on its trajectory's energy.", "known_errors": ["Against 15 barriers of small molecules on Ru, Rh, Ir and NiAl, derived from measurements (three are those of functionals that match molecular beams, one of them RPBE), the mean absolute error was 0.41 eV (46% of the mean size) in rev-vdW-DF2, 0.50 (55%) in r²SCAN+rVV10, 0.35 (39%) in optB88-vdW and 0.16 (18%) in RPBE. On average rev-vdW-DF2 put the 7 from the gas 0.56 eV (77%) too low, the 5 splittings on the surface 0.29 eV (31%) too low and the 3 recombinations 0.28 eV (22%) too high. In rev-vdW-DF2, 29 differences between them of over 0.2 eV (0.87 on average) were 58% off, and 86% had the right sign. So rev-vdW-DF2 missed our pass mark (0.2 eV and 25%, with differences under 50% off and 85% right in sign). RPBE met it. Trends between faces are barely tested. No measured case had a halogen, a precursor or a large ligand, or was on Mo or a silicide.", "In all 26 whole reactions that were checked against tabulated enthalpies (of metal halides, carbonyls and RuO₄), all four methods put the way from the gaseous precursor to the film too far uphill, by a mean 1.6 to 1.9 eV a molecule (47% to 57% of the mean size). Their spread doesn't show this error, and how it's shared among the steps is unknown.", "A random 162 steps were searched again on PET-MAD alone, about three times as hard and from another seed. In rev-vdW-DF2 its top was over 0.1 eV lower (about 14% of a typical barrier) in 24, and that much higher in 11. Only 10 of the lower ones were converged saddles that lead to the products, and those were at most 0.5 eV lower.", "As a test of the program alone, VASP made r²SCAN+rVV10 single points on the same structures for 1099 steps of smaller fragments without spin. Its barriers differed from our DFT code's by a mean 0.004 eV (0.6% of their mean size), and by at most 0.03."], "outcome": "The top is a saddle that was converged on DFT's forces, with a negative curvature along its mode. DFT relaxations from its two sides gave the structures before and after it. Those could stop at 0.05 eV/Å, so either may be a shelf and no true minimum.", "top_above_the_reactants_eV": {"rev-vdW-DF2": 0.75, "r²SCAN+rVV10": 0.77, "optB88-vdW": 0.65, "RPBE": 0.47, "range": "0.30 eV, 45% of their mean size (0.12 eV without RPBE)"}, "reaction_energy_eV": {"rev-vdW-DF2": 0.23, "r²SCAN+rVV10": 0.21, "optB88-vdW": 0.17, "RPBE": -0.22, "range": "0.45 eV, 217% of their mean size (0.06 eV without RPBE)", "signs": "differ, but only by RPBE's"}, "rates": {"about": "By transition-state theory, at kT/h over the highest in free energy of the top and the two sides, with no tunnelling, diffusion or count of equivalent paths. Where two fragments meet, a constant is per site, and is to be multiplied by both coverages. The adsorbate's atoms vibrate harmonically on a rigid slab, with imaginary modes and those under 50 cm⁻¹ raised to that, which understates the entropy of what is loosely bound.", "°C": [200, 300, 400], "forward": {"rev-vdW-DF2_zero_point_change_to_the_top_eV": -0.01, "rev-vdW-DF2_prefactor_over_the_top_at_300_°C_per_s": "1.2e+13", "log10_rate_constant_per_s": {"rev-vdW-DF2": [5.2, 6.6, 7.6], "r²SCAN+rVV10": [4.9, 6.4, 7.4], "optB88-vdW": [6.2, 7.4, 8.3], "RPBE": [8.2, 9.1, 9.7], "range": [3.3, 2.7, 2.3], "range_without_RPBE": [1.3, 1.0, 0.9]}}, "backward": {"rev-vdW-DF2_zero_point_change_to_the_top_eV": 0.0, "rev-vdW-DF2_prefactor_over_the_top_at_300_°C_per_s": "1.7e+12", "log10_rate_constant_per_s": {"rev-vdW-DF2": [6.7, 7.7, 8.4], "r²SCAN+rVV10": [6.2, 7.3, 8.0], "optB88-vdW": [7.1, 8.0, 8.6], "RPBE": [4.9, 6.2, 7.1], "range": [2.2, 1.8, 1.5], "range_without_RPBE": [0.9, 0.7, 0.6]}}}, "in_rev-vdW-DF2": {"apart": {"Ti(CH3NCH2)(N(CH3)2)Cl2*": "Ti to 1 Si and 2 Ti; C to 1 Si; N to 1 Ti; N to 1 Si; Cl to 1 Si and 1 Ti", "Ti(N(CH3)2)Cl2*": "Ti to 2 Si; N to 1 Si", "CH3NCH2*": "C to 1 Si; N to 1 Si and 1 Ti"}, "along_the_path": {"before": {"eV_against_the_top_on_the_structures_mesh": -0.29, "parting_Ti1–N5_Å": 2.29, "bonded": "Ti to 3 Si and 1 Ti; C to 1 Si; N to 1 Si (×2)"}, "top": {"eV_against_the_top_on_the_structures_mesh": 0.0, "parting_Ti1–N5_Å": 3.12, "bonded": "Ti to 3 Si and 1 Ti; C to 1 Si; N to 1 Si (×2)"}, "after": {"eV_against_the_top_on_the_structures_mesh": -0.26, "parting_Ti1–N5_Å": 3.9, "bonded": "Ti to 2 Si and 1 Ti; C to 1 Si; N to 1 Si and 1 Ti; N to 1 Si"}}, "at_the_top": {"bonds_to_the_slab_Å": {"Ti1–Si(s)": [2.72, 2.96, 3.13], "Ti1–Ti(s)": [2.74], "C2–Si(s)": [1.95], "N5–Si(s)": [1.82], "N14–Si(s)": [1.89]}, "own_bonds_Å": {"C2–N5": 1.48, "N5–C6": 1.46, "Ti1–N14": 2.16, "C10–N14": 1.48, "N14–C15": 1.48, "Ti1–Cl19": 2.26, "Ti1–Cl20": 2.24}, "bader_charge_e": -1.53, "bader_charges_e": {"Ti1": 1.53, "C2": -0.31, "N5": -1.36, "C6": 0.33, "C10": 0.29, "N14": -1.36, "C15": 0.29, "Cl19": -0.59, "Cl20": -0.57}, "work_function_eV": {"clean": 4.95, "with_it": 4.44}, "d_band_centre_of_the_bonded_atoms_when_clean_eV": 1.01, "largest_move_of_a_slab_atom_Å": 0.25, "wavenumbers_cm-1": "125i 47 66 75 84 91 104 122 158 169 182 193 204 225 262 264 270 287 292 300 366 410 433 452 486 573 676 878 880 1004 1049 1071 1084 1091 1113 1129 1179 1200 1209 1385 1385 1400 1411 1417 1420 1423 1436 1439 1442 2883 2895 2908 2913 2950 2955 2982 2986 3007 3020 3035", "structure_Å": "Ti1 0.00 0.00 1.63; C2 -3.69 0.40 1.25; H3 -4.45 0.38 2.05; H4 -3.03 1.25 1.48; N5 -2.96 -0.89 1.25; C6 -3.29 -1.75 2.38; H7 -2.79 -2.72 2.28; H8 -4.38 -1.93 2.44; H9 -2.96 -1.29 3.33; C10 2.26 1.94 2.53; H11 3.32 2.22 2.45; H12 1.95 1.96 3.58; H13 1.67 2.68 1.98; N14 2.05 0.59 1.97; C15 2.87 -0.38 2.74; H16 3.93 -0.06 2.72; H17 2.53 -0.41 3.78; H18 2.80 -1.38 2.31; Cl19 -0.99 1.42 3.09; Cl20 0.03 -2.03 2.56; Ti(s) -0.16 0.28 -1.09; Si(s) -1.90 -1.45 -0.12; Si(s) 2.21 0.39 0.10; Si(s) -0.42 2.64 0.00; Si(s) -4.62 0.55 -0.45"}}, "run_times": ["a search for a fragment's poses with the learned potential PET-MAD (110 atoms): 1,196 s on 16 vCPUs (Intel Xeon).", "a search for a step's saddles with the learned potential PET-MAD (110 atoms): 1,618 s on 16 vCPUs (AMD EPYC).", "rev-vdW-DF2 search for a saddle and its ends in our DFT code, with the learned potential PET-MAD choosing the steps (110 atoms): 801 s on 16 vCPUs (Intel Xeon).", "rev-vdW-DF2 relaxation of a slab in our DFT code (90 atoms): 52 s on 16 vCPUs (Intel Xeon).", "rev-vdW-DF2 single point on a slab in our DFT code, with a search for lower electronic states, 3 runs (90 to 110 atoms): 31 to 585 s each on 16 vCPUs (AMD EPYC, Intel Xeon).", "r²SCAN+rVV10 single point on a slab in our DFT code, with a search for lower electronic states, 2 runs (90 to 110 atoms): 119 to 222 s each on 16 vCPUs (AMD EPYC).", "optB88-vdW single point on a slab in our DFT code, with a search for lower electronic states, 2 runs (90 to 110 atoms): 33 to 80 s each on 16 vCPUs (AMD EPYC, Intel Xeon).", "RPBE single point on a slab in our DFT code, with a search for lower electronic states, 2 runs (90 to 110 atoms): 35 to 44 s each on 16 vCPUs (AMD EPYC).", "searches for saddles and their ends with a learned potential, and not DFT (110 atoms): 20 s on one shared H100.", "rev-vdW-DF2 force constants of an adsorbate by finite differences in our DFT code, 4 runs (110 atoms): 622 to 774 s each on 16 vCPUs (Intel Xeon)."]}